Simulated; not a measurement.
{"formula": "C20H14ClN", "space_group": "P-1", "property": "effective masses", "method": {"name": "r²SCAN+rVV10 without spin–orbit coupling or phonons, as the bare bands' conductivity masses, averaged over each edge's carriers at 300 K", "program": "The DFT code and BoltzTraP2 26.3.1"}, "notes": ["A carrier's mass is the harmonic mean over directions.", "The distance to the next band is the least at one k-point, among the states within 0.1 eV of the edge.", "A density-of-states mass gives the effective density of states at 300 K, and can lie under the conductivity mass where a band isn't parabolic.", "Values are capped at 50 mₑ. A heavier mass is only rough, and the interpolation's noise can make it far too light.", "Coordinates of k are in the reciprocal axes of the conventional cell.", "The remaining notes are on the crystal's structure and ground state.", "In a crystal of molecules, the gap in r²SCAN+rVV10 was typically 35 to 45% narrower than by G₀W₀ in our tests."], "caution": "Some of these results are doubtful; see the notes after them.", "values": {"electron_mass_mₑ": 9.9, "electron_masses_by_direction_mₑ": {"at 3° from a": 4.0, "at 7° from [011]": 23, "at 20° from [01−1]": "over 50"}, "electron_density_of_states_mass_mₑ": 9.8, "effective_density_of_conduction_states_at_300_K_per_cm3": 7.7e+20, "conduction_bottom_at": "zone-boundary point k = (0.5, −0.5, 0.5)", "distance_to_the_next_conduction_band_eV": 0.0, "hole_mass_mₑ": 12, "hole_masses_by_direction_mₑ": {"at 28° from [101]": 6.4, "at 21° from [10−1]": 13, "at 13° from the normal to the ac plane": "over 50"}, "hole_density_of_states_mass_mₑ": 8.9, "effective_density_of_valence_states_at_300_K_per_cm3": 6.7e+20, "valence_top_at": "zone-boundary point k = (0, 0.5, −0.5)", "distance_to_the_next_valence_band_eV": 0.01}, "structure": {"cell": {"a": 5.535, "b": 10.324, "c": 13.28, "alpha": 103.06, "beta": 89.46, "gamma": 102.05}, "sites": [["C", "2i", 0.0332, 0.1857, 0.2848], ["C", "2i", 0.0437, 0.5806, 0.2521], ["C", "2i", 0.0218, 0.2829, 0.5802], ["C", "2i", 0.0561, 0.7764, 0.5301], ["C", "2i", 0.1131, 0.6336, 0.3561], ["C", "2i", 0.108, 0.2518, 0.3889], ["C", "2i", 0.1928, 0.2146, 0.2059], ["C", "2i", 0.1589, 0.3877, 0.7912], ["C", "2i", 0.2023, 0.9086, 0.7338], ["C", "2i", 0.2271, 0.2522, 0.6227], ["C", "2i", 0.2337, 0.4396, 0.9037], ["C", "2i", 0.2919, 0.3033, 0.727], ["C", "2i", 0.3234, 0.9201, 0.2401], ["C", "2i", 0.3375, 0.3439, 0.4104], ["C", "2i", 0.29, 0.9884, 0.832], ["C", "2i", 0.3525, 0.9205, 0.6478], ["C", "2i", 0.4178, 0.3043, 0.2293], ["C", "2i", 0.4109, 0.9941, 0.3371], ["C", "2i", 0.4774, 0.9291, 0.1568], ["C", "2i", 0.4913, 0.3698, 0.3321], ["H", "2i", 0.1409, 0.1655, 0.1257], ["H", "2i", 0.1489, 0.5137, 0.2045], ["H", "2i", 0.141, 0.8546, 0.2283], ["H", "2i", 0.1631, 0.5301, 0.9381], ["H", "2i", 0.1631, 0.3622, 0.9472], ["H", "2i", 0.2723, 0.6092, 0.3884], ["H", "2i", 0.1786, 0.9853, 0.8991], ["H", "2i", 0.3368, 0.1885, 0.5744], ["H", "2i", 0.3019, 0.9858, 0.4044], ["H", "2i", 0.3925, 0.3934, 0.4901], ["H", "2i", 0.3308, 0.5604, 0.6508], ["H", "2i", 0.4346, 0.4641, 0.9146], ["H", "2i", 0.4506, 0.278, 0.7589], ["H", "2i", 0.5394, 0.3242, 0.1676], ["N", "2i", 0.2768, 0.8543, 0.548], ["Cl", "2i", 0.3707, 0.8294, 0.0348]], "relaxed_in": "r²SCAN+rVV10", "starting_structure": "a measured one from the Crystallography Open Database"}, "ground_state": {"method": "r²SCAN+rVV10", "program": "dft", "energy_above_hull_meV_per_atom": 202, "magnetic_order": "none"}, "notes_on_the_results": {"notes": ["Electrons, whose edge lies at the zone-boundary point k = (0.5, −0.5, 0.5): 3.99 mₑ at 3° from a, 23.4 at 7° from [011] and 100 at 20° from [01−1], with a harmonic mean of 9.90. Their density-of-states mass, with all bands and valleys, is 9.78 mₑ. At the edge's own wavevector, the next band lies 0.05 eV higher. Among the states within 0.1 eV of the edge, that vertical distance falls to zero.", "Holes, whose edge lies at the zone-boundary point k = (0, 0.5, −0.5): 6.42 mₑ at 28° from [101], 12.9 at 21° from [10−1] and 52 at 13° from the normal to the ac plane, with a harmonic mean of 11.9. Their density-of-states mass, with all bands and valleys, is 8.91 mₑ. At the edge's own wavevector, the next band lies 0.07 eV lower. Among the states within 0.1 eV of the edge, that vertical distance falls to about 0.01 eV.", "HSE06 puts the conduction bottom at zone-boundary point k = (0.5, 0, 0), so the electrons' masses may differ from these.", "The remaining notes are on the crystal's structure and ground state.", "Its volume ends 7% smaller than in the measured structure from which it began. The calculation leaves out thermal and zero-point expansion."], "on_the_method": {"known_error": "We have no test on crystals of molecules or on bands as narrow as its electrons' and holes', whose masses depend strongly on the functional, and whose real carriers often hop as small polarons."}}, "run_times": {"this_property": ["r²SCAN+rVV10 single point with band energies, 6 runs (72 atoms, 16 k-points): from 12 s (bands at 2 k-points) to 1.8 min (bands at 320 k-points) on 16 vCPUs (Intel Xeon), summing to 5.5 min.", "BoltzTraP2, band interpolation and Boltzmann transport (72 atoms, 8 bands, 332 irreducible k-points): 5 s on 4 vCPUs (AMD EPYC).", "Together these used 89 vCPU-minutes."]}}